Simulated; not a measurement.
{"formula": "Co3CrO8", "space_group": "C2/m", "property": "band gap", "method": {"name": "HSE06, without phonons or spin–orbit coupling", "program": "dft", "known_error": "In our tests on 44 magnetic insulators of 3d metals, HSE06 missed the measured gap, mostly an edge of absorption, by 0.7 eV on average, and was usually too wide."}, "notes": ["The least direct gap is taken within one spin.", "HSE06's band edges were sought on its k-mesh, at points where the ground state's bands lie at or near their edges, and where its own levels pointed to a narrower gap. So a place that symmetry doesn't fix is usually taken from those bands, and is only rough.", "HSE06 can hold up moments and open a false gap in a compound that is really a metal, as many with one d electron or a mixed valence are.", "Coordinates of k are in the reciprocal axes of the conventional cell.", "The remaining notes are on the crystal's structure and ground state.", "r²SCAN+U+rVV10 can choose the wrong magnetic order, or give one to a crystal that really has none.", "With a U, an order of the d orbitals can distort a crystal far more than it really does."], "caution": "The crystal's structure or ground state is in some doubt; see the notes after the results.", "values": {"band_gap_eV": 1.94, "gap_type": "indirect", "valence_top_at": "near k = (0, 0.4, 0)", "conduction_bottom_at": "zone-boundary point k = (1, 0, −0.5)", "least_direct_gap_eV": 2.12, "least_direct_gap_at": "near k = (0.17, 0, 0.25)", "sizes_of_the_largest_moments_within_atomic_spheres_μB": {"Cr": 1.68, "Co": 1.07}}, "structure": {"cell": {"a": 9.405, "b": 5.593, "c": 5.449, "beta": 122.42}, "sites": [["Co", "2a", 0, 0, 0], ["Co", "4f", 0.25, 0.25, 0.5], ["Cr", "2b", 0, 0.5, 0], ["O", "4i", 0.2352, 0, 0.2563], ["O", "4i", 0.2586, 0, 0.7323], ["O", "8j", 0.0153, 0.2477, 0.2436]], "relaxed_in": "r²SCAN+U+rVV10 (U = 2.3 eV on Co and 1 eV on Cr)", "starting_structure": "a calculated one from the Alexandria database"}, "ground_state": {"method": "r²SCAN+U+rVV10", "program": "dft", "energy_above_hull_meV_per_atom": 237, "band_gap_eV": 0.59, "magnetic_order": "ferrimagnetic", "kind_of_order_is_decided_in_this_method": false}, "notes_on_the_results": {"notes": ["Both edges belong to the majority spin.", "The remaining notes are on the crystal's structure and ground state.", "The crystal's relaxation began in space group R-3m with 12 atoms in the primitive cell, and didn't keep that symmetry.", "Another structure of this formula, one from the Materials Project in space group P6_3mc, lies 46 meV per atom below the crystal.", "The magnetic order is undecided, since the lowest states are too close to rank with confidence.", "The gap depends on the order: in r²SCAN+U+rVV10 and on the same k-points, another state, with opposed spins and no net moment, has a gap that is 0.06 eV wider."]}, "run_times": {"this_property": ["HSE06 single point with band energies (12 atoms, 60 k-points, bands at 7 k-points, spin-polarised): 44 s on 16 vCPUs (AMD EPYC)."]}}